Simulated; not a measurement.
{"fragment": "HCHO", "formula": "CH2O", "covered_by": "tmm*, 3 in the cell, or 2.9 a nm²", "abbreviations": {"tmm": "trimethylenemethane, C4H6"}, "face": "Ru(0001)", "about": "Part of a network of reactions for the thermal atomic layer deposition of Ru on itself. The slab was cut from the crystal at rev-vdW-DF2's lattice (a = 2.711, c = 4.276 Å), and is 6.4 Å thick, with its lowest 50% of atoms held. In rev-vdW-DF2's tests of this slab with Cl, CO and an adatom, a finer k-mesh than the energies' moved an energy of adsorption by up to 0.01 eV (0.5%), a wider cell (where the site was the same) by 0.01 eV (0.6%), and more held layers by 0.07 eV (3.3%), where the percentages are of those energies' mean size.", "method": "Plane-wave PAW DFT in our DFT code. rev-vdW-DF2 made the structures and vibrations, from starts that learned potentials proposed, and r²SCAN+rVV10, optB88-vdW and RPBE are single points on those structures. optB88-vdW is close kin to rev-vdW-DF2, so their agreement shows little. RPBE has no dispersion, so it binds large fragments too weakly, to the slab and to each other. A star marks what is adsorbed. Energies are electronic, with no zero-point energy unless they say so. PET-MAD ran with D3 dispersion. The slab is Ru64, with its lowest 32 atoms held, in a cell of 1.02 nm² by 22.5 Å, with a dipole correction. Its k-mesh is 2×2 shifted for structures and 3×3 shifted for energies, which are extrapolated from a Gaussian smearing of 0.2 eV. Each energy had a search for lower electronic states. rev-vdW-DF2's also tested for a magnet, and the other methods have spin only where it found one. In a bond or a structure the slab's atoms are marked (s) and the layer's (l), and z is from the slab's highest atom under the layer alone. Atoms count as bonded within 1.22 times the sum of their covalent radii plus 0.1 Å, and hollows of different stacking aren't told apart. Wavenumbers are with the slab held still, so by the reduced mass the stretch of a bond to one of its atoms is too low, by up to about half where that atom is much the lighter. The layer is held still too, so the stretch of a heavy atom's bond to one of its light atoms can be several times too low. The layer's copies are spectators, and whatever the equation names is added to them. Every structure has that same count, which stay whole on the slab but are arranged anew, and its energy is taken against the layer alone, as its own search arranged it, which needn't be the lowest way. What is added can squeeze the spectators into the rest of a small cell, which can cost more than on a wide face at this coverage. Only a metal atom that is added, bare or in a complex, may bond to spectators, and not if one of its ligands is their like. Any other bond to one counts as another species, and so as another step. Whether such a layer would form, or last at a process's temperature, isn't tested here.", "the_layer_alone_in_rev-vdW-DF2": {"copies_by_their_bonds": {"C to 1 Ru (×3)": 2, "C to 1 Ru (×4)": 1}}, "known_errors": ["Against 9 binding energies of H, O and small molecules on Ru, Rh and Ir, derived from measurements, the mean absolute error was 0.33 eV (29% of the mean size) in rev-vdW-DF2, 0.49 (43%) in r²SCAN+rVV10, 0.33 (29%) in optB88-vdW and 0.29 (25%) in RPBE. In rev-vdW-DF2, all of them were too strong. RPBE's error is mostly that of NH₃ and two alkanes, which it binds too weakly or not at all. In rev-vdW-DF2, 7 differences between them of over 0.2 eV (0.61 on average) were 25% off, and 100% had the right sign. So rev-vdW-DF2 missed our pass mark (0.2 eV and 25%, with differences under 50% off and 85% right in sign). Trends between faces are barely tested. No measured case had a halogen, a precursor or a large ligand, or was on Mo or a compound.", "That check is of clean faces. Among spectators only two values were checked, water's binding among O on Ru and CO's barrier to burning among O on Rh (with 0.44 of a layer, against the measured 0.5), and the mean absolute error was 0.18 eV (20% of the mean size) in rev-vdW-DF2, 0.33 (37%) in r²SCAN+rVV10, 0.18 (21%) in optB88-vdW and 0.27 (30%) in RPBE. These are too few for a pass.", "A lower arrangement may exist. A fragment that is no step's reactant has seldom had such a start.", "Of 161 random states and tops on covered faces, a search twice as long from another seed found one lower by over 0.1 eV for 29 (18%), by 1.12 eV at most, and only a higher one for 25. It found one for 1 of the 2 that had none.", "In 14 random cases with no spin in the narrower cells, VASP's r²SCAN+rVV10 gave the saddles' heights over their two ends within 0.008 eV of this program's on average (1.0% of their mean size), and 0.04 eV at worst."], "search": "The learned potential PET-MAD relaxed 72 starts, and then 32 changes to the lowest. Some were set aside, as it bonded to a spectator (1 start). Another learned potential relaxed the lowest again. DFT relaxed 6 of the proposed structures. The given state is from one that was taken from the path of a step.", "reaction": "HCHO(g) → HCHO*", "its_energy_eV": {"covered": {"rev-vdW-DF2": -1.09, "r²SCAN+rVV10": -1.35, "optB88-vdW": -0.97, "RPBE": 0.19, "range": "1.54 eV, 171% of their mean size (0.38 eV without RPBE)", "signs": "differ, but only by RPBE's"}, "clean": {"rev-vdW-DF2": -1.39, "r²SCAN+rVV10": -1.61, "optB88-vdW": -1.36, "RPBE": -0.59}}, "rise_from_the_clean_face_eV": {"rev-vdW-DF2": 0.31, "r²SCAN+rVV10": 0.26, "optB88-vdW": 0.39, "RPBE": 0.78, "range": "0.52 eV, 120% of their mean size (0.13 eV without RPBE)", "signs": "agree"}, "in_rev-vdW-DF2": {"bonded": "C to 2 Ru; H to 1 Ru; O to 1 Ru", "bonded_on_the_clean_face": "C to 1 Ru; O to 2 Ru", "bonds_to_the_slab_Å": {"C1–Ru(s)": [2.17, 2.34], "H2–Ru(s)": [1.88], "O4–Ru(s)": [2.07]}, "own_bonds_Å": {"C1–H2": 1.19, "C1–H3": 1.11, "C1–O4": 1.36}, "bader_charge_e": -0.67, "bader_charges_e": {"C1": 0.34, "H2": -0.04, "H3": 0.03, "O4": -1.01}, "work_function_eV": {"the_layer_alone": 4.04, "with_it": 4.19}, "wavenumbers_cm-1": "162 183 322 380 455 633 1008 1052 1192 1472 2042 2868", "to_the_nearest_spectators_Å": ["H3–H(l) 1.89", "H2–H(l) 1.98", "O4–H(l) 2.52"], "structure_Å": "C1 0.00 0.00 1.73; H2 1.17 -0.24 1.79; H3 -0.38 -0.62 2.57; O4 -0.25 1.33 1.88; Ru(s) -1.17 -0.39 -0.05; Ru(s) 1.46 -0.37 -0.06; Ru(s) 0.09 1.99 -0.05; H(l) -1.96 -1.65 2.56; H(l) 2.03 1.37 2.54; H(l) -1.37 3.49 2.54"}, "run_times": ["a search for a fragment's layers with the learned potential PET-MAD (124 atoms): 1,843 s on 16 vCPUs (AMD EPYC).", "anneals by molecular dynamics, and relaxations with a learned potential, and not DFT (94 atoms): 102 s on one shared H100.", "relaxations with a learned potential, and not DFT, 2 runs (94 to 98 atoms): 1 s each on one shared H100.", "rev-vdW-DF2 relaxation of a slab in our DFT code, 10 runs (94 to 98 atoms): 89 to 369 s each on 16 vCPUs (AMD EPYC, Intel Xeon).", "rev-vdW-DF2 single point on a slab in our DFT code, with a search for lower electronic states, 4 runs (94 to 98 atoms): 39 to 604 s each on 16 vCPUs (AMD EPYC, Intel Xeon).", "a search for a fragment's poses with the learned potential PET-MAD (68 atoms): 86 s on 16 vCPUs (AMD EPYC).", "a search for a fragment's poses among spectators with the learned potential PET-MAD (98 atoms): 350 s on 16 vCPUs (AMD EPYC).", "r²SCAN+rVV10 single point on a slab in our DFT code, with a search for lower electronic states, 2 runs (94 to 98 atoms): 243 to 462 s each on 16 vCPUs (Intel Xeon).", "optB88-vdW single point on a slab in our DFT code, with a search for lower electronic states, 2 runs (94 to 98 atoms): 66 to 197 s each on 16 vCPUs (Intel Xeon).", "RPBE single point on a slab in our DFT code, with a search for lower electronic states, 2 runs (94 to 98 atoms): 52 to 125 s each on 16 vCPUs (Intel Xeon).", "rev-vdW-DF2 force constants of an adsorbate by finite differences in our DFT code (98 atoms): 349 s on 16 vCPUs (AMD EPYC)."]}